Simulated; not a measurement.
{"formula": "Mn(PF6)2", "space_group": "P-1", "property": "refractive index and optical absorption", "method": {"name": "r²SCAN+U+rVV10 by independent particles, moved to HSE06's gap, without excitons, local fields, phonons or spin–orbit coupling", "program": "dft", "known_error": "We have no test on magnets, and in our tests on 54 other crystals with direct gaps over 1.2 eV, it missed the refractive index measured below the gap by 3% on average."}, "notes": ["In a magnet one shift for all transitions is crude, and those within an ion's own shell, which colour many such crystals, are missing. Local fields would lower the index and the absorption most for light polarised perpendicular to its layers. In our tests on four layered semiconductors, that index less the one within the layers was 0.2 to 0.6 too high, so a large birefringence may be half the real one, and a small one many times too small or of the wrong sign.", "The onsets share the error of HSE06's gap. We have no test on such salts of divalent manganese, and in our tests on ten ionic halides without moments, to which it gave 4 to 6 eV, HSE06 was 1.1 to 2.6 eV narrower than the measured band gap.", "The remaining notes are on the crystal's structure and ground state.", "In our tests on five chlorides and bromides, the gap in r²SCAN with a U was up to 1.5 eV too narrow. We have tested no fluoride, whose gap may be several eV too narrow.", "r²SCAN+U+rVV10 can choose the wrong magnetic order, or give one to a crystal that really has none."], "caution": "Some of these results are doubtful; see the notes after them.", "values": {"refractive_index_at_long_wavelengths": 1.42, "electronic_permittivity": 2.01, "refractive_index_at_589_nm": 1.42, "birefringence_at_long_wavelengths": 0.002, "birefringence_at_589_nm": 0.002, "abbe_number": 120, "onset_of_direct_absorption_at_1_per_μm_eV": 7.42, "onset_above_band_gap_eV": 0.06, "onset_of_direct_absorption_at_10_per_μm_eV": 9.77, "direct_absorption_at_589_nm_per_μm": 0, "efficiency_of_an_ideal_solar_cell_0.5_μm_thick_by_direct_absorption_percent": 0.0}, "structure": {"cell": {"a": 4.787, "b": 5.199, "c": 8.165, "alpha": 74.35, "beta": 90.19, "gamma": 62.11}, "sites": [["Mn", "1a", 0, 0, 0], ["P", "2i", 0.2504, 0.5103, 0.7375], ["F", "2i", -0.0039, 0.7179, 0.574], ["F", "2i", 0.0045, 0.712, 0.8562], ["F", "2i", 0.0791, 0.2895, 0.788], ["F", "2i", 0.4157, 0.7145, 0.7163], ["F", "2i", 0.5057, 0.714, 0.3522], ["F", "2i", 0.5039, 0.7171, 0.0714]], "relaxed_in": "r²SCAN+U+rVV10 (U = 1.7 eV on Mn)", "starting_structure": "a guess, made by putting other elements into another crystal's structure, and relaxing or resizing it with learned potentials"}, "ground_state": {"method": "r²SCAN+U+rVV10", "program": "dft", "energy_above_hull_meV_per_atom": 0, "magnetic_order": "antiferromagnetic"}, "notes_on_the_results": {"notes": ["Every transition is moved up by 1.28 eV, which makes the least direct gap 7.37 eV, as in HSE06. That is also its band gap, to within 0.02 eV.", "The transition across r²SCAN+U+rVV10's least direct gap is forbidden or nearly so: its Kane energy 2|p|²/m is under 0.01 eV. No transition at that point up to 3.0 eV higher has a mean Kane energy of 1 eV.", "Some polarisation reaches 1 per μm at 7.39 eV, but from 7.57 to 8.07 eV none does, and only at 8.92 eV do they all. The first polarisation lies at 31° from b and the last at 34° from c, 42° apart. In between, the strongest absorption falls back to 0.01 per μm, at 7.64 eV.", "Up to 14 eV, the mean ε₂, smoothed by 0.1 eV, has peaks of 0.79 at 10.9 eV and 1.0 at 12.7 eV.", "A weaker band lies below the main absorption, and the onset at 1 per μm may be either's."]}, "run_times": {"this_property": ["HSE06 single point with band energies (30 atoms, 16 k-points, bands at 5 k-points, spin-polarised): 54 s on 16 vCPUs (AMD EPYC).", "r²SCAN+U+rVV10 single point with independent-particle optics (30 atoms, 128 k-points, 203 bands, k·p interpolation between the k-points, spin-polarised): 2.5 min on 16 vCPUs (AMD EPYC).", "r²SCAN+U+rVV10 single point with independent-particle optics (30 atoms, 128 k-points, 1 k-point for the optics, 66 empty bands, spin-polarised): 1.9 min on 16 vCPUs (AMD EPYC).", "Together these used 85 vCPU-minutes."]}}